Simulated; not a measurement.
{"formula": "BaYCu10", "space_group": "Pmmm", "property": "orbital make-up of the electronic states", "method": {"name": "r²SCAN, with Löwdin's projections of the states", "program": "our DFT code", "known_error": "In our tests on 61 crystals, our DFT code and VASP agreed within 0.05 eV on a centre and 1 point on a share nine times in ten, but another choice of orbitals often changes a share by 10 to 60% of itself, and typically moves a centre by 0.1 eV, or by 0.3 for an early metal's d and 0.7 for a metal's p."}, "notes": ["Our DFT code projects the states on free atoms' orbitals, made orthogonal by Löwdin's method, and our own script averages over energy, so counts and shares are approximate.", "A shell's centre is the mean energy of the middle 80% of its filled states, over all its element's atoms, and its marks are the means around their 10% and 90% points. Its count includes its share of the bonds, so a formally empty shell has one too.", "Energies are from the Fermi level, and states are counted down to −12 eV, or −17 for Ba 5p and Y 4d. A shell may have gaps between its marks, so its centre is a mean and needn't be a level. Weight in a distant band can pull a mark far out, and the centre too.", "Densities of states are of both spins, and are converged to about 5%, except beside narrow peaks and in dips. Those at the Fermi level are averaged over about 0.1 eV, so beside a steep edge they take in its tail.", "The empty d shell of Ba is projected on for the shares, and not for the counts.", "The d shells of Ba and Y are wide enough to take in part of the neighbours' states, so their weight in the filled states and at the Fermi level can be too high.", "These states are calculated without spin–orbit coupling, which would split Ba 5p."], "caution": "Some of these results are doubtful; see the notes after them.", "values": {"filled_shells": {"Ba 5p": {"electrons_per_atom": 6.0, "centre_eV": -13.54, "lower_mark_eV": -13.8, "upper_mark_eV": -12.1}, "Y 4d": {"electrons_per_atom": 2.2, "centre_eV": -2.84, "lower_mark_eV": -5.5, "upper_mark_eV": -0.2}, "Cu 3d": {"electrons_per_atom": 9.8, "centre_eV": -3.13, "lower_mark_eV": -4.3, "upper_mark_eV": -2.1}}, "states_at_the_fermi_level_per_eV_per_atom": 0.46, "mean_states_per_eV_per_atom_in_ranges_from_the_fermi_level": {"−1.5 to 0 eV": 0.34, "−0.3 to 0 eV": 0.46, "0 to 0.3 eV": 0.45, "0 to 1.5 eV": 0.49}, "shares_at_the_fermi_level_percent": {"Cu 3d": 23, "Y 4d": 20, "Ba 5d": 11, "the rest": 46}, "states_at_the_fermi_level_per_eV_per_atom_of_its_element": {"Ba 5d": 0.63, "Y 4d": 1.08, "Cu 3d": 0.12}}, "structure": {"cell": {"a": 4.005, "b": 5.175, "c": 9.019}, "sites": [["Ba", "1a", 0, 0, 0], ["Y", "1g", 0, 0.5, 0.5], ["Cu", "1d", 0.5, 0, 0.5], ["Cu", "1f", 0.5, 0.5, 0], ["Cu", "2q", 0, 0, 0.3432], ["Cu", "2r", 0, 0.5, 0.1808], ["Cu", "4v", 0.5, 0.2603, 0.2673]], "relaxed_in": "r²SCAN", "starting_structure": "a calculated one from the Alexandria database"}, "ground_state": {"method": "r²SCAN", "program": "our DFT code", "energy_above_hull_meV_per_atom": 35, "magnetic_order": "none"}, "notes_on_the_results": {"notes": ["Within 1.5 eV of the Fermi level the density of states, per eV and atom and averaged over about 0.1 eV, is highest (0.58) at +0.60 eV. Within 1.5 eV of the Fermi level it is lowest (0.25) at −0.85 eV.", "The rest of the states lies in shells that aren't named, such as most elements' outer s, or in no orbital, as between the atoms. At the Fermi level it is so large that the named shells are a poor description. Most metals' empty p shells aren't projected on, so their neighbours' counts and shares take in part of that weight."]}, "run_times": {"this_property": ["Our DFT code, r²SCAN single point with density of states, 2 runs (12 atoms, 252 k-points, 1,664-point k-mesh for the density of states): 62 to 66 s each on 16 vCPUs (Intel Xeon).", "Of these, the runs added for the analysis of the shells (methods run: r²SCAN) used 17 vCPU-minutes.", "Of these, the runs added for the analysis of the Fermi level (methods run: r²SCAN) used 18 vCPU-minutes.", "A calculation may also rest on runs that weren't added for it."]}}